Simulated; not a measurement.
{"formula": "TiRhAs", "space_group": "Pnma", "property": "electron–phonon coupling and superconductivity", "method": {"name": "An attempt at harmonic phonons and their coupling to the electrons by linear response in r²SCAN, without spin–orbit coupling, and then at the isotropic Eliashberg equations, with an assumed μ* of 0.13, the conventional value (arXiv:cond-mat/9604124), which we take at the phonons' root mean square energy", "program": "dft", "known_error": "In our tests on 39 superconductors it gave 0.3 to 5.5 times the measured transition temperature, and typically 1.3 times, on 20 its λ was typically 1.5 times the value inferred from experiment, and a few metals that hardly superconduct, or don't, got transitions of up to 12 K. Those runs had passed the checks that this one failed."}, "notes": ["The DFT code relaxed the crystal again in r²SCAN, where its volume is the same. Linear response gave its harmonic phonons and their coupling to the electrons, on a mesh that stands for a supercell 11 Å wide. The electrons' smearing of 0.4 eV, with which the phonons were calculated, can hide a weak charge-density wave. For the sums over the Fermi surface, the phonons and their coupling were interpolated onto a much denser mesh.", "The remaining notes are on the crystal's structure and ground state.", "A real form can lie above another if it is made at high pressure or temperature. DFT can also misrank two forms, as r²SCAN puts rutile above anatase, and hcp Co above bcc."], "caution": "Some of these results are doubtful; see the notes after them.", "structure": {"cell": {"a": 6.363, "b": 3.811, "c": 7.392}, "sites": [["Ti", "4c", 0.0318, 0.25, 0.1821], ["Rh", "4c", 0.1427, 0.25, 0.5643], ["As", "4c", 0.2485, 0.25, 0.8783]], "relaxed_in": "r²SCAN", "starting_structure": "a measured one from the Crystallography Open Database"}, "values": {"electron_phonon_coupling_lambda": null, "superconducting_temperature_K": null}, "ground_state": {"method": "r²SCAN", "program": "dft", "energy_above_hull_meV_per_atom": 53, "magnetic_order": "none"}, "notes_on_the_results": {"notes": ["No value is given. It is a semimetal or a poor metal, with a plasma energy of 0.9 eV in r²SCAN, whose few carriers depend too much on the functional and the mesh.", "The run's numbers follow all the same. They may be far off.", "Coupling: λ = 0.09, with 0.11 states per eV per atom at r²SCAN's Fermi level. The density of states is averaged over much less than 0.1 eV, and a mean over that range differs from it. The phonons that couple have a logarithmic mean of 18.8 meV and a root mean square of 21.6 meV, so λ⟨ω²⟩ = 40 meV². That product goes inversely as the mass of the atoms that move, so it weighs light atoms most, and compares the strength of scattering only between crystals of like masses. The highest phonon is 38.4 meV.", "Phonons under 19.2 meV give half of λ. By wavevector, the 15% of the zone that couples most strongly gives half. The three lowest of the 36 branches give 10%. By the atoms that move, Ti gives 0.03, Rh gives 0.03 and As gives 0.02.", "Transition: the isotropic Eliashberg equations give none down to 0.1 K with an assumed repulsion of μ* = 0.13, or even 0.10.", "The coupling makes the electrons 1 + λ = 1.09 times as heavy, and with that their heat capacity over the temperature is γ = 0.82 mJ/(mol K²) per formula unit. The bands alone give a plasma energy of E = 0.9 eV and a Fermi speed of v = 0.22 × 10⁶ m/s, in the mean over directions. With no isotropic transition, no gap, penetration depth or coherence length is given.", "With an eighth of the points on the mesh for the Fermi surface, λ comes out 10% lower. That is usually mostly the coarser mesh's own error, and no error bar. The full mesh's density of states is within 3% of the converged one. The phonons' own mesh wasn't refined. At q = (0, 0, 0.5), q = (0, 0.5, 0), q = (0, 0.5, 0.5), q = (0.5, 0, 0.5), q = (0.5, 0.5, 0) and q = (0.5, 0.5, 0.5) in the reciprocal axes of the cell that is given, where a distortion would double the primitive cell, the phonons are merely interpolated, so an instability there could be missed.", "The remaining notes are on the crystal's structure and ground state.", "The crystal lies 53 meV per atom above another structure of this formula, one from OQMD in space group F-43m.", "The ground state's bands, in r²SCAN, touch or overlap only slightly, and that functional can close a real gap."]}, "run_times": {"this_property": ["r²SCAN single point, 2 runs (12 atoms): 8 s (54 k-points) and 29 s (500 k-points) on 4 vCPUs (Intel Xeon 6975P-C).", "r²SCAN relaxation (12 atoms, 224 k-points, 2 steps): 22 s on 4 vCPUs (Intel Xeon 6975P-C).", "r²SCAN DFPT electron–phonon coupling with its ground state, Boltzmann resistivity and Eliashberg equations (12 atoms, 324 k-points, 12-point q-mesh, 6,144-point fine k- and q-mesh): 3.8 h on 60 vCPUs (Intel Xeon).", "Together these used 228 vCPU-hours."]}}